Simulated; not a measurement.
{"formula": "Rb2AgYbCl6", "space_group": "Fm-3m", "property": "electric field gradients and quadrupole couplings", "method": {"name": "r²SCAN+rVV10", "program": "dft", "known_error": "In our tests on 74 crystals, none a known magnet or with a U, 83 quadrupole couplings lay typically 10% from the measured ones, but small ones can be far off, and in four salts with nearly degenerate d orbitals Fe's Mössbauer splittings were mostly 1.6 to 3 times too large."}, "notes": ["The gradients are for atoms at rest. Vzz is the tensor's principal value of largest size. A coupling is the size of eQVzz/h, for the isotope's tabulated quadrupole moment Q (Stone, IAEA, INDC(NDS)-0833, 2021).", "Spin–orbit coupling is left out, which can move the gradients at and beside Yb. In our tests it moved some heavy elements' by next to nothing, and Bi's in Bi₂Se₃ by over half.", "The gradients are those of the magnetic state, whose order, uneven filling of the orbitals or slight distortion can give a site a gradient or an asymmetry that the structure's symmetry forbids. Where it makes a site's atoms differ, the largest is given. An NQR line leaves out the hyperfine field of that order, which would split it.", "The remaining notes are on the crystal's structure and ground state.", "r²SCAN binds trivalent Yb too weakly, by about 0.6 eV for each Yb atom beyond its usual error, and divalent YbCl₂ by 0.4, in our tests against measurement. It also puts Yb's filled 4f levels too high, which narrows the gap of a compound of divalent Yb or closes it.", "Beside the open 4f shell of trivalent Ce, Eu or Yb, the gap in r²SCAN+rVV10 usually opens at the 4f levels, and was 4 to 8 times too narrow in our tests on five oxides.", "r²SCAN+rVV10 can choose the wrong magnetic order, or give one to a crystal that really has none."], "caution": "The crystal's structure or ground state is in some doubt; see the notes after the results.", "structure": {"cell": {"a": 10.454}, "sites": [["Rb", "8c", 0.25, 0.25, 0.25], ["Ag", "4a", 0, 0, 0], ["Yb", "4b", 0.5, 0.5, 0.5], ["Cl", "24e", 0.2532, 0, 0]], "relaxed_in": "r²SCAN+rVV10", "starting_structure": "a guess, made by putting other elements into another crystal's structure, and relaxing or resizing it with learned potentials"}, "values": {"sites": {"Rb": {"Vzz_1e21_V_per_m2": -0.069, "asymmetry": 0.0, "isotope": "87Rb", "quadrupole_coupling_size_MHz": 0.224, "highest_NQR_line_MHz": 0.112}, "Ag": {"Vzz_1e21_V_per_m2": -0.41, "asymmetry": 0.0}, "Yb": {"Vzz_1e21_V_per_m2": null}, "Cl": {"Vzz_1e21_V_per_m2": 6.5, "asymmetry": 0.07, "Vzz_axis": "along ⟨100⟩ (along its bonds to Ag and Yb)", "isotope": "35Cl", "quadrupole_coupling_size_MHz": 12.8, "highest_NQR_line_MHz": 6.42}}}, "ground_state": {"method": "r²SCAN+rVV10", "program": "dft", "energy_above_hull_meV_per_atom": 0, "magnetic_order": "antiferromagnetic"}, "notes_on_the_results": {"notes": ["In 10²¹ V/m², Vzz comes out as −0.08 (asymmetry 0.00) at Yb. That isn't given as a value, since the f shell may be partly filled, and this calculation can't be relied on for which of its orbitals are filled.", "Among the atoms of Cl, Vzz lies along 3 different directions.", "By Löwdin's projections, Cl's p orbital along the axis of Vzz holds 1.79 electrons, and the two across it 1.89 each on average. These counts move charge from anions to cations, so they compare only between sites with like neighbours, and to about 0.03 electron. In our tests an imbalance of under 0.2 electron followed the gradient poorly.", "The remaining notes are on the crystal's structure and ground state.", "A distortion to a lower symmetry strains the crystal by up to 0.5% and shifts atoms by up to 0.02 Å, which is averaged out in the structure that is given."]}, "run_times": {"this_property": ["r²SCAN+rVV10 single point with electric field gradients (20 atoms, 64 k-points, spin-polarised): 41 s on 16 vCPUs (Intel Xeon).", "r²SCAN+rVV10 single point (20 atoms, 64 k-points, spin-polarised): 33 s on 16 vCPUs (Intel Xeon).", "Together these used 20 vCPU-minutes."]}}